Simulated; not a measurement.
{"formula": "Sr7Mn4O13", "space_group": "P2_1/c", "property": "electric field gradients and quadrupole couplings", "method": {"name": "r²SCAN+U (U = 1.7 eV on Mn)", "program": "dft", "known_error": "In our tests on 74 crystals, none a known magnet or with a U, 83 quadrupole couplings lay typically 10% from the measured ones, but small ones can be far off, and in four salts with nearly degenerate d orbitals Fe's Mössbauer splittings were mostly 1.6 to 3 times too large."}, "notes": ["The gradients are for atoms at rest. Vzz is the tensor's principal value of largest size. A coupling is the size of eQVzz/h, for the isotope's tabulated quadrupole moment Q (Stone, IAEA, INDC(NDS)-0833, 2021). A site's number counts its element's sites in the structure's order.", "The gradients are those of the magnetic state, whose order, uneven filling of the orbitals or slight distortion can give a site a gradient or an asymmetry that the structure's symmetry forbids. Where it makes a site's atoms differ, the largest is given. An NQR line leaves out the hyperfine field of that order, which would split it.", "The remaining notes are on the crystal's structure and ground state.", "In our tests on oxides, the gap in r²SCAN with a U missed measured ones by 0.5 eV on average, and was about as often too wide as too narrow.", "r²SCAN+U can choose the wrong magnetic order, or give one to a crystal that really has none."], "caution": "Some of these results are doubtful; see the notes after them.", "values": {"sites": {"Sr1": {"Vzz_1e21_V_per_m2": -7.55, "asymmetry": 0.39, "isotope": "87Sr", "quadrupole_coupling_size_MHz": 55.7, "highest_NQR_line_MHz": 9.17}, "Sr2": {"Vzz_1e21_V_per_m2": -2.33, "asymmetry": 0.88, "isotope": "87Sr", "quadrupole_coupling_size_MHz": 17.2, "highest_NQR_line_MHz": 2.67}, "Sr3": {"Vzz_1e21_V_per_m2": -4.48, "asymmetry": 0.56, "isotope": "87Sr", "quadrupole_coupling_size_MHz": 33.0, "highest_NQR_line_MHz": 5.36}, "Sr4": {"Vzz_1e21_V_per_m2": -4.23, "asymmetry": 0.2, "isotope": "87Sr", "quadrupole_coupling_size_MHz": 31.2, "highest_NQR_line_MHz": 5.18}, "Mn1": {"Vzz_1e21_V_per_m2": -3.32, "asymmetry": 0.38, "Vzz_axis": "towards a neighbouring O", "isotope": "55Mn", "quadrupole_coupling_size_MHz": 26.5, "highest_NQR_line_MHz": 7.75}, "Mn2": {"Vzz_1e21_V_per_m2": 4.52, "asymmetry": 0.57, "Vzz_axis": "at 81° to its shortest bond (to O)", "isotope": "55Mn", "quadrupole_coupling_size_MHz": 36.1, "highest_NQR_line_MHz": 10.3}, "O1": {"Vzz_1e21_V_per_m2": 8.06, "asymmetry": 0.88, "isotope": "17O", "quadrupole_coupling_size_MHz": 4.99, "highest_NQR_line_MHz": 1.35}, "O2": {"Vzz_1e21_V_per_m2": -4.52, "asymmetry": 0.9, "isotope": "17O", "quadrupole_coupling_size_MHz": 2.8, "highest_NQR_line_MHz": 0.752}, "O3": {"Vzz_1e21_V_per_m2": 4.23, "asymmetry": 0.52, "isotope": "17O", "quadrupole_coupling_size_MHz": 2.62, "highest_NQR_line_MHz": 0.75}, "O4": {"Vzz_1e21_V_per_m2": -6.18, "asymmetry": 0.42, "isotope": "17O", "quadrupole_coupling_size_MHz": 3.83, "highest_NQR_line_MHz": 1.11}, "O5": {"Vzz_1e21_V_per_m2": -4.4, "asymmetry": 0.66, "isotope": "17O", "quadrupole_coupling_size_MHz": 2.72, "highest_NQR_line_MHz": 0.762}, "O6": {"Vzz_1e21_V_per_m2": 4.94, "asymmetry": 0.68, "isotope": "17O", "quadrupole_coupling_size_MHz": 3.06, "highest_NQR_line_MHz": 0.853}, "O7": {"Vzz_1e21_V_per_m2": 4.34, "asymmetry": 0.86, "isotope": "17O", "quadrupole_coupling_size_MHz": 2.69, "highest_NQR_line_MHz": 0.727}}}, "structure": {"cell": {"a": 6.864, "b": 9.801, "c": 10.085, "beta": 94.28}, "sites": [["Sr", "2a", 0, 0, 0], ["Sr", "4e", 0.1634, 0.1407, 0.3017], ["Sr", "4e", 0.336, 0.011, 0.6616], ["Sr", "4e", 0.4938, 0.1782, 0.0372], ["Mn", "4e", 0.0747, 0.6649, 0.9236], ["Mn", "4e", 0.2688, 0.6768, 0.7203], ["O", "2c", 0, 0, 0.5], ["O", "4e", 0.0046, 0.6064, 0.7275], ["O", "4e", 0.1608, 0.2461, 0.544], ["O", "4e", 0.1727, 0.6733, 0.3331], ["O", "4e", 0.3386, 0.5904, 0.9157], ["O", "4e", 0.3453, 0.5281, 0.6222], ["O", "4e", 0.4974, 0.2284, 0.2993]], "relaxed_in": "r²SCAN+U (U = 1.7 eV on Mn)", "starting_structure": "a calculated one from the Materials Project"}, "ground_state": {"method": "r²SCAN+U", "program": "dft", "energy_above_hull_meV_per_atom": 25, "magnetic_order": "antiferromagnetic"}, "notes_on_the_results": {"notes": ["By Löwdin's projections, Mn1's d orbitals hold 5.13 electrons, and dxy + dx²−y² − (dxz + dyz)/2 − dz² is +0.13, with z along the axis of Vzz; Mn2's d orbitals hold 5.14 electrons, and dxy + dx²−y² − (dxz + dyz)/2 − dz² is −0.28, with z along the axis of Vzz. These counts move charge from anions to cations, so they compare only between sites with like neighbours, and to about 0.03 electron. A positive imbalance makes Vzz more positive, but uneven p orbitals, which aren't counted, often outweigh it.", "Where the asymmetry is near 1, Vzz's sign and axis say little.", "The remaining notes are on the crystal's structure and ground state.", "The electrons with a U may settle in several states, and this is the lowest that a search found in this cell."]}, "run_times": {"this_property": ["r²SCAN+U single point with electric field gradients (48 atoms, 60 k-points, spin-polarised): 3.0 min on 16 vCPUs (AMD EPYC).", "r²SCAN+U single point (48 atoms, 60 k-points, spin-polarised): 4.2 min on 16 vCPUs (AMD EPYC).", "Together these used 1.9 vCPU-hours."]}}